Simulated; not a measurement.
{"formula": "V8Cr", "space_group": "I4/mmm", "property": "phonon-limited electrical resistivity", "method": {"name": "An attempt at harmonic phonons and their coupling to each spin's electrons by linear response in PBEsol, without spin–orbit coupling", "program": "dft", "known_error": "It leaves out magnons and disorder of the spins, and in our tests it gave 0.24 to 0.79 times the measured resistivities of seven magnets that are ordered at 300 K, and Fe's current a polarisation of 21%, against 77% measured in a film (arXiv:2412.20531)."}, "notes": ["It's in PBEsol since we don't run r²SCAN's linear response on magnets.", "The remaining notes are on the crystal's structure and ground state.", "r²SCAN puts the magnetic metals Cr, Fe and Co too low in energy beside many of their compounds, so one that has been made can seem unstable, most of all where that element is among its competing phases."], "caution": "The crystal's structure or ground state is in some doubt; see the notes after the results.", "values": {"resistivity_300K_microohm_cm": null}, "structure": {"cell": {"a": 8.938, "c": 2.962}, "sites": [["V", "8h", 0.338, 0.338, 0], ["V", "8i", 0.3332, 0, 0], ["Cr", "2a", 0, 0, 0]], "relaxed_in": "r²SCAN", "starting_structure": "a calculated one from the Alexandria database"}, "ground_state": {"method": "r²SCAN", "program": "dft", "energy_above_hull_meV_per_atom": 10, "magnetic_order": "antiferromagnetic"}, "notes_on_the_results": {"notes": ["No value is given. PBEsol loses its moments, so the response would be of another state than the ground state's. Either state may be the real one.", "The remaining notes are on the crystal's structure and ground state.", "DFT often gives a metal weak moments that the real one lacks, so this one's may not be real.", "In its magnetic order, a distortion strains the crystal by up to 2.1% and shifts atoms by up to 0.02 Å, which is averaged out in the structure that is given."]}, "run_times": {"this_property": ["PBEsol single point (18 atoms, 45 k-points, spin-polarised): 26 s on 4 vCPUs (Intel Xeon).", "PBEsol single point, 2 runs (18 atoms, 384 k-points): 29 s and 34 s (spin-polarised) on 16 vCPUs (Intel Xeon).", "PBEsol relaxation (18 atoms, 168 k-points, 7 steps): 23 s on 16 vCPUs (Intel Xeon).", "Together these used 25 vCPU-minutes."]}}